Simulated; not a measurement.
{"formula": "CaHgBr2", "space_group": "R-3m", "property": "orbital make-up of the electronic states", "method": {"name": "r²SCAN+rVV10, with Löwdin's projections of the states", "program": "our DFT code", "known_error": "In our tests on 61 crystals, our DFT code and VASP agreed within 0.05 eV on a centre and 1 point on a share nine times in ten, but another choice of orbitals often changes a share by 10 to 60% of itself, and typically moves a centre by 0.1 eV, or by 0.3 for an early metal's d and 0.7 for a metal's p."}, "notes": ["Our DFT code projects the states on free atoms' orbitals, made orthogonal by Löwdin's method, and our own script averages over energy, so counts and shares are approximate.", "A shell's centre is the mean energy of the middle 80% of its filled states, over all its element's atoms, and its marks are the means around their 10% and 90% points. Its count includes its share of the bonds, so a formally empty shell has one too.", "Energies are from the valence-band top, and states are counted down to −17 eV. A shell may have gaps between its marks, so its centre is a mean and needn't be a level. Weight in a distant band can pull a mark far out, and the centre too.", "The shares of the highest filled and the lowest empty state are means over any states that are degenerate with them. Those within 0.3 eV can differ, since a flatter band nearby can outweigh that state.", "The empty d shell of Ca is projected on for the shares, and not for the counts.", "The d shell of Ca is wide enough to take in part of the neighbours' states, so its weight in the filled states can be too high.", "These states are calculated without spin–orbit coupling, which would split Br 4p and Hg 5d.", "The remaining notes are on the crystal's structure and ground state.", "The gap of a halide in r²SCAN+rVV10 is typically 25 to 35% too narrow, by our tests.", "With spin–orbit coupling a gap in r²SCAN+rVV10 is usually too narrow, so it needn't be nearer the real one than the gap without."], "caution": "Some of these results are doubtful; see the notes after them.", "structure": {"cell": {"a": 4.152, "c": 27.581}, "sites": [["Ca", "3a", 0, 0, 0], ["Hg", "3b", 0, 0, 0.5], ["Br", "6c", 0, 0, 0.2755]], "relaxed_in": "r²SCAN+rVV10", "starting_structure": "a calculated one from the Alexandria database"}, "values": {"filled_shells": {"Hg 5d": {"electrons_per_atom": 10.0, "centre_eV": -4.14, "lower_mark_eV": -4.2, "upper_mark_eV": -4.0}, "Br 4p": {"electrons_per_atom": 5.7, "centre_eV": -2.82, "lower_mark_eV": -3.7, "upper_mark_eV": -2.2}}, "shares_within_0.3_eV_of_the_valence_band_top_percent": {"Br 4p": 4, "Ca 3d": 1, "the rest": 95}, "shares_within_0.3_eV_of_the_conduction_band_bottom_percent": {"Ca 3d": 61, "Br 4p": 4, "the rest": 35}, "shares_of_the_highest_filled_state_percent": {"Br 4p": 3, "Ca 3d": 1, "the rest": 97}, "shares_of_the_lowest_empty_state_percent": {"the rest": 100}}, "ground_state": {"method": "r²SCAN+rVV10", "program": "our DFT code", "energy_above_hull_meV_per_atom": 98, "magnetic_order": "none"}, "notes_on_the_results": {"notes": ["The rest of the states lies in shells that aren't named, such as most elements' outer s, or in no orbital, as between the atoms. At the valence-band top and lowest empty state it is so large that the named shells are a poor description. Most metals' empty p shells aren't projected on, so their neighbours' counts and shares take in part of that weight.", "The remaining notes are on the crystal's structure and ground state.", "The crystal's relaxation began in space group C2/m with 4 atoms in the primitive cell, and ended within 0.03 Å of the higher symmetry of space group R-3m."]}, "run_times": {"this_property": ["Our DFT code, r²SCAN+rVV10 single point with density of states, 2 runs (4 atoms, 147 k-points, 1,536-point k-mesh for the density of states): 15 to 25 s each on 16 vCPUs (Intel Xeon).", "Of these, the runs added for the analysis of the shells (methods run: r²SCAN+rVV10) used 4.0 vCPU-minutes.", "Of these, the runs added for the analysis of the band edges (methods run: r²SCAN+rVV10) used 6.7 vCPU-minutes.", "A calculation may also rest on runs that weren't added for it."]}}